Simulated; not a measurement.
{"formula": "EuSi6", "space_group": "Cmcm", "property": "surface energy and work function", "of": {"face": "(0 0 1)", "termination": "half a plane of Eu, with Si at 1.18 Å beneath it as cut"}, "method": {"name": "r²SCAN on a slab", "program": "dft", "known_error": "In our r²SCAN tests on four faces of Fe and Ni, work functions were 0.25 to 1.0 eV too low, and Fe's mean surface energy matched measurement; other magnets' are untested."}, "notes": ["The slab was started in the crystal's magnetic order, and no other was tried at the face.", "The surface stress is rough: in our test on one face of a metal, it went from 0.8 to 1.9 N/m with the mesh and the thickness.", "The moments are sizes, for each element's outermost atoms, however deep those lie. Each is within a sphere whose radius is about 0.4 of its atom's shortest bond, so a change in that bond at the face changes the value by that alone.", "The cut leaves half of one plane on each side, and a face that ends in a whole plane can have very different values.", "The cut breaks 39.7 Eu–Si (3.12 to 3.53 Å) and 4.4 Si–Si (2.36 Å) bonds per nm², for the two new faces together.", "The slab is bare and stoichiometric. A learned potential (PET-OMat) chose its cut and starting positions, from which r²SCAN relaxed it. A reconstruction may have been missed, and no other thickness was tried.", "The remaining notes are on the crystal's structure and ground state.", "r²SCAN puts Eu's filled 4f levels too high, which narrows the gap of a compound of divalent Eu or closes it, and its volume can be 5% too small.", "r²SCAN can choose the wrong magnetic order in a metal."], "caution": "The crystal's structure or ground state is in some doubt; see the notes after the results.", "structure": {"cell": {"a": 4.424, "b": 10.255, "c": 11.62}, "sites": [["Eu", "4c", 0, 0.2225, 0.25], ["Si", "8f", 0, 0.0593, 0.6485], ["Si", "8f", 0, 0.2536, 0.5389], ["Si", "8f", 0, 0.4772, 0.6016]], "relaxed_in": "r²SCAN", "starting_structure": "a calculated one from the Materials Project", "slab": {"atoms": 28, "thickness_A": 11.6, "surface_cell": {"a": 4.42, "b": 10.26, "gamma": 90.0}}}, "values": {"surface_energy_J_per_m2": 0.76, "work_function_eV": 3.44, "tensile_surface_stress_averaged_over_directions_N_per_m": 2.7, "outer_atoms_move_out_from_slab_middle_A": {"Eu": -0.29}, "moment_within_spheres_of_topmost_atoms_μB": {"Eu": 6.84}, "their_moment_within_spheres_in_the_crystal_μB": {"Eu": 6.84}}, "ground_state": {"method": "r²SCAN", "program": "dft", "energy_above_hull_meV_per_atom": 146, "magnetic_order": "ferromagnetic", "kind_of_order_is_decided_in_this_method": false}, "notes_on_the_results": {"notes": ["Another cut of this face gives 0.92 J/m², as the mean of its two sides.", "The remaining notes are on the crystal's structure and ground state.", "The magnetic order is undecided, since the lowest states are too close to rank with confidence."]}, "run_times": {"this_property": ["The learned potential PET-OMat, first guess at the structure, which DFT may not use (14 atoms): 9 s on 4 vCPUs (Intel Xeon).", "The learned potential PET-OMat, screening and relaxations of candidate slabs, 3 runs (at most 96 atoms): from 29 s (1 face) to 4.8 min (14 faces) on 16 vCPUs (AMD EPYC), summing to 5.9 min.", "r²SCAN relaxation in a fixed cell, 5 runs (spin-polarised, cell with vacuum): from 47 s (14 atoms, 81 k-points, 7 steps) to 3.1 min (70 atoms, 16 k-points, 9 steps) on 16 vCPUs, summing to 9.7 min.", "r²SCAN single point, 9 runs (spin-polarised): from 24 s (14 atoms, 1,014 k-points) to 3.7 min (70 atoms, 30 k-points, cell with vacuum) on 16 vCPUs, summing to 12 min.", "Together these used 7.3 vCPU-hours.", "These runs were for 5 cuts of its faces together."]}}